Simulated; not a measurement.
{"formula": "C16H18Cu3N2O18P4", "space_group": "P-1", "property": "effective masses", "method": {"name": "r²SCAN+rVV10 without spin–orbit coupling or phonons, as the bare bands' conductivity masses, averaged over each edge's carriers at 300 K", "program": "The DFT code and BoltzTraP2 26.3.1"}, "notes": ["A carrier's mass is the harmonic mean over directions.", "The distance to the next band is the least at one k-point, among the states within 0.1 eV of the edge.", "The moments are held in their order, which a real crystal may have lost at 300 K. Another order, even of nearly the same energy, can halve or double a heavy mass.", "Values are capped at 50 mₑ. A heavier mass is only rough, and the interpolation's noise can make it far too light.", "The remaining notes are on the crystal's structure and ground state.", "r²SCAN binds monovalent Cu in oxides too weakly against divalent Cu and the metal, by about 0.1 eV for each Cu atom in our test against measurement. So it makes Cu₂O unstable against CuO and Cu, though the real one is stable.", "Without a U, the gap in r²SCAN+rVV10 of a compound with moments on an open d shell can be several times too narrow.", "r²SCAN+rVV10 can choose the wrong magnetic order, or give one to a crystal that really has none."], "caution": "Some of these results are doubtful; see the notes after them.", "structure": {"cell": {"a": 8.381, "b": 8.936, "c": 9.492, "alpha": 110.01, "beta": 101.42, "gamma": 108.92}, "sites": [["N", "2i", 0.3122, 0.542, 0.9875], ["H", "2i", 0.1334, 0.5157, 0.6103], ["H", "2i", 0.123, 0.3937, 0.0537], ["H", "2i", 0.1776, 0.6586, 0.2982], ["H", "2i", 0.2818, 0.4314, 0.8842], ["H", "2i", 0.1589, 0.9006, 0.4754], ["H", "2i", 0.3571, 0.9895, 0.9353], ["H", "2i", 0.4058, 0.9527, 0.3519], ["H", "2i", 0.4294, 0.878, 0.7859], ["H", "2i", 0.4963, 0.3074, 0.0739], ["Cu", "1a", 0, 0, 0], ["Cu", "2i", 0.2717, 0.25, 0.5262], ["C", "2i", 0.1998, 0.9131, 0.693], ["C", "2i", 0.2189, 0.5252, 0.085], ["C", "2i", 0.2517, 0.6723, 0.2187], ["C", "2i", 0.3817, 0.9804, 0.8247], ["C", "2i", 0.3804, 0.8349, 0.2492], ["C", "2i", 0.4383, 0.6962, 0.014], ["C", "2i", 0.4792, 0.4383, 0.4128], ["C", "2i", 0.4775, 0.8481, 0.1467], ["P", "2i", 0.0443, 0.7202, 0.7046], ["P", "2i", 0.1035, 0.0756, 0.7327], ["O", "2i", 0.0106, 0.7887, 0.8602], ["O", "2i", 0.0925, 0.0127, 0.38], ["O", "2i", 0.118, 0.3831, 0.4478], ["O", "2i", 0.1227, 0.1396, 0.9086], ["O", "2i", 0.1467, 0.6039, 0.7183], ["O", "2i", 0.2157, 0.234, 0.7103], ["O", "2i", 0.2249, 0.8627, 0.5433], ["O", "2i", 0.387, 0.2771, 0.3661], ["O", "2i", 0.4584, 0.4906, 0.67]], "relaxed_in": "r²SCAN+rVV10", "starting_structure": "a measured one from the Crystallography Open Database"}, "values": {"electron_mass_mₑ": "over 50", "electron_masses_by_direction_mₑ": {"at 4° from [110]": 29, "at 5° from the normal to the ab plane": "over 50", "at 5° from [1−10]": "over 50"}, "electron_mass_within_layers_mₑ": "over 50", "electron_density_of_states_mass_mₑ": 17, "effective_density_of_conduction_states_at_300_K_per_cm3": 1.8e+21, "distance_to_the_next_conduction_band_of_its_spin_eV": 0.0, "hole_mass_mₑ": "over 50", "hole_masses_by_direction_mₑ": {"at 6° from [110]": "over 50", "at 11° from [101]": "over 50", "at 10° from [1−1−1]": "over 50"}, "hole_mass_within_layers_mₑ": "over 50", "hole_density_of_states_mass_mₑ": 19, "effective_density_of_valence_states_at_300_K_per_cm3": 2.1e+21, "distance_to_the_next_valence_band_of_its_spin_eV": 0.0}, "ground_state": {"method": "r²SCAN+rVV10", "program": "dft", "energy_above_hull_meV_per_atom": 209, "magnetic_order": "antiferromagnetic"}, "notes_on_the_results": {"notes": ["Electrons: 28.9 mₑ at 4° from [110], 340 at 5° from the normal to the ab plane and 3500 at 5° from [1−10], with a harmonic mean of 79. Within the layers the mass runs from 28.9 mₑ at 4° from [110] to 340 at 6° from the normal to the ab plane, with a harmonic mean of 53, or 36.6 with the heavier counted as 50. Their density-of-states mass, with all bands and valleys, is 17.0 mₑ. At the edge's own wavevector, the next band of its spin lies 0.01 eV higher. Among the states within 0.1 eV of the edge, that vertical distance falls to zero.", "Holes: 71 mₑ at 6° from [110], 320 at 11° from [101] and 550 at 10° from [1−1−1], with a harmonic mean of 160. Within the layers the mass runs from 71 mₑ at 3° from [110] to 350 at 6° from the normal to the ab plane, with a harmonic mean of 120. Their density-of-states mass, with all bands and valleys, is 19.0 mₑ. At the edge's own wavevector, the next band of its spin lies 0.02 eV lower. Among the states within 0.1 eV of the edge, that vertical distance falls to zero.", "The gap of these bands, 1.72 eV, is well under HSE06's, 4.00, but HSE06 can overstate the gaps of such compounds, so either may be the nearer.", "The magnetic cell is twice as large as the crystal's primitive cell. That folds the bands, so the next band can be the same one, brought from another wavevector.", "The interpolation failed our checks on a uniform k-mesh of 50 points, so these masses are from one of 126, with any finer points near the band edges."], "on_the_method": {"known_error": "We have no test on magnets or on bands as narrow as its electrons' and holes', whose masses depend strongly on the functional, and whose real carriers often hop as small polarons."}}, "run_times": {"this_property": ["r²SCAN+rVV10 single point with band energies, 14 runs (122 atoms, 40 k-points, spin-polarised): from 41 s (bands at 1 k-point) to 8.4 min (bands at 160 k-points) on 16 vCPUs (AMD EPYC), summing to 72 min.", "BoltzTraP2, band interpolation and Boltzmann transport, 2 runs (122 atoms, 24 bands): 3 s (26 irreducible k-points) and 5 s (64 irreducible k-points) on 4 vCPUs (AMD EPYC).", "Together these used 19 vCPU-hours."]}}